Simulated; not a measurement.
{"formula": "Mg2HgSe3", "space_group": "Cc", "property": "band gap", "method": {"name": "HSE06, without phonons or spin–orbit coupling, but for the values that name the coupling", "program": "dft", "known_error": "In our tests on 150 semiconductors to which it gave 1 to 4 eV, HSE06 missed the measured gap by 0.3 eV on average, and was up to about 1 eV too narrow in ionic ones."}, "notes": ["The change that spin–orbit coupling makes to the gap is from HSE06 made self-consistent with it.", "In our tests on 16 gaps under 4 eV, HSE06 with the coupling was 0.2 eV narrower than measured on average, and it can be 1 eV narrower in an ionic crystal."], "values": {"band_gap_eV": 2.2, "gap_type": "direct", "valence_top_at": "Γ", "conduction_bottom_at": "Γ", "least_direct_gap_eV": 2.2, "band_gap_with_spin_orbit_eV": 2.08, "least_direct_gap_with_spin_orbit_eV": 2.08}, "structure": {"cell": {"a": 7.338, "b": 12.708, "c": 7.362, "beta": 109.62}, "sites": [["Mg", "4a", 0, 0.0822, 0], ["Mg", "4a", 0.0043, 0.249, 0.5005], ["Hg", "4a", 0.0033, 0.4138, 0.0002], ["Se", "4a", 0.3706, 0.0878, 0.1162], ["Se", "4a", 0.3745, 0.257, 0.6311], ["Se", "4a", 0.3895, 0.4162, 0.1309]], "relaxed_in": "r²SCAN+rVV10", "starting_structure": "a calculated one from the Alexandria database"}, "ground_state": {"method": "r²SCAN+rVV10", "program": "dft", "energy_above_hull_meV_per_atom": 33, "band_gap_eV": 1.73, "band_gap_with_spin_orbit_eV": 1.63, "magnetic_order": "none"}, "run_times": {"this_property": ["HSE06 single point, 2 runs (12 atoms): 41 s (18 k-points) and 50 s (3×3×3 k-mesh) on 16 vCPUs (AMD EPYC).", "HSE06+SOC single point (12 atoms, 18 k-points): 5.4 min on 16 vCPUs (AMD EPYC).", "Together these used 1.8 vCPU-hours."]}}